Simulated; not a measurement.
{"material": "4 layers of GaS, stacked as AbbA CaaC AbbA BccB", "series": ["4 layers of GaS: the stacking changes"], "method": "Plane-wave PAW DFT in VASP, with static nuclei and a dipole correction, for a free-standing stack. It's relaxed in r²SCAN+rVV10 at 480 eV and 12×12 k-points, and again in each of rev-vdW-DF2, optB86b-vdW and LDA, on that method's own lattice. The lattice is the lone layer's. HSE06-D3(BJ) gives single points on the r²SCAN+rVV10 structures, at 350 eV and 6×6 k-points. Levels are generalised Kohn–Sham ones, on the mesh and the lines of symmetry, or for HSE06 on its mesh and at the main method's edges and valleys. Spin–orbit coupling is left out unless it's named, and starts with spin were tried in r²SCAN+rVV10. Each layer's type of structure is assumed, and it may never have been made in that form. The stacking is chosen, and keeps its threefold symmetry. It needn't be the lowest. The FFT grids are set by hand, so that compared runs share them, and VASP warns wherever one is under its accurate size.", "definitions": "A stacking's letters are its planes' sites from the bottom, with capitals for the anions and a space between layers. Two layers are parallel if the sites run the same way from the first plane of each to its second. The binding energy is against the layers alone on the same lattice, per area of one interface, and a spacing is between the facing planes of atoms. The potential's step is the electrostatic potential in the vacuum above less that below, and so is positive where the dipole points up. An electron's vacuum level is that much higher below than above. The polarisation is the dipole per area, which is ε₀ times the step. The moved electrons are those that cross the middle of a gap as the layers are put together.", "known_errors": ["Against measurements, r²SCAN+rVV10's mean absolute error, as a share of their mean, is 16% for the steps of BN's and four dichalcogenides' parallel stacks of 2 to 6 layers (chiefly Wang et al., arXiv:2108.07659, and Cao et al., arXiv:2407.20303; 14 values, mostly too low; 18% in changes between like cases, with 13 of 16 the right way; mark met); 0.3% for hexagonal layers' lattice constants, against their bulk crystals' (11 values, mostly too high; 2.2% in changes between like cases, with 53 of 53 the right way; mark met); 1.6% for the distances between layers' middles, against their bulk crystals' (13 values, mostly too high; 3.4% in changes between like cases, with 67 of 67 the right way; mark met). The marks are our own, and were set beforehand.", "r²SCAN+rVV10's steps are 10% off measured ones in bilayers and 20% in thicker stacks, for BN and dichalcogenides. It puts MoS₂'s above those of WS₂, MoSe₂ and WSe₂, where the one study of all four puts it lowest.", "The LDA has no long-range dispersion. Its binding energies in an early sample of bilayers differ from r²SCAN+rVV10's by 34% (144 cases, mostly below, and 50% at worst).", "Band edges and gaps weren't checked against measurements. These methods' gaps, HSE06's included, are usually under a free layer's quasiparticle gap."], "layers": [{"layer": "GaS", "structure": "of GaSe's type", "r²SCAN+rVV10": {"own_lattice_constant_A": 3.576, "strain_percent": 0.0, "size_of_its_own_step_V": 0.0}}], "each_layer_against_the_one_below": ["parallel", "parallel", "parallel"], "lattice_constant_A": {"r²SCAN+rVV10": 3.576, "rev-vdW-DF2": 3.6, "optB86b-vdW": 3.592, "LDA": 3.532}, "binding_energy_meV_per_A2": {"r²SCAN+rVV10": 15.55, "LDA": 8.46}, "spacings_from_the_bottom_A": {"r²SCAN+rVV10": [3.183, 3.176, 3.182], "rev-vdW-DF2": [3.136, 3.131, 3.136], "optB86b-vdW": [3.116, 3.114, 3.116], "LDA": [3.016, 3.013, 3.016]}, "potential's_step_mV": {"r²SCAN+rVV10": -10.3, "rev-vdW-DF2": -16.0, "optB86b-vdW": -16.0, "LDA": -23.3, "HSE06-D3(BJ)": -6.9}, "methods_agree_on_its_sign": "yes", "polarisation_pC_per_m": {"r²SCAN+rVV10": -0.091, "rev-vdW-DF2": -0.142, "optB86b-vdW": -0.142, "LDA": -0.206, "HSE06-D3(BJ)": -0.061}, "rise_of_the_mean_potential_at_the_atoms_from_each_layer_to_the_next_mV": {"r²SCAN+rVV10": [17.4, -11.0, -16.8], "rev-vdW-DF2": [22.8, -16.1, -22.7], "rev-vdW-DF2 with spin–orbit coupling": [22.8, -16.1, -22.7], "optB86b-vdW": [23.2, -16.0, -23.3], "LDA": [29.9, -23.9, -29.3], "HSE06": [14.3, -7.2, -14.2]}, "electrons_moved_up_across_each_gap_1e12_per_cm2": {"r²SCAN+rVV10": [-0.55, 0.53, 0.54]}, "gap_eV": {"r²SCAN+rVV10": 2.079, "rev-vdW-DF2": 1.75, "rev-vdW-DF2 with spin–orbit coupling": 1.749, "optB86b-vdW": 1.782, "LDA": 1.601, "HSE06": 2.555}, "valence_and_conduction_edges_against_the_vacuum_above_eV": {"r²SCAN+rVV10": [-5.973, -3.894], "rev-vdW-DF2": [-5.938, -4.188], "rev-vdW-DF2 with spin–orbit coupling": [-5.936, -4.187], "optB86b-vdW": [-5.903, -4.121], "LDA": [-5.826, -4.225], "HSE06": [-6.273, -3.717]}, "their_places": {"r²SCAN+rVV10": ["0.03 of the way from Γ to K, with 13%, 36%, 37% and 14% on the layers from the bottom", "M, with 8%, 39%, 37% and 15% on the layers from the bottom"], "rev-vdW-DF2 with spin–orbit coupling": ["0.07 of the way from Γ to K, with 13%, 35%, 37% and 15% on the layers from the bottom", "Γ, with 20%, 32%, 30% and 18% on the layers from the bottom"], "HSE06": ["Γ, with 13%, 37%, 37% and 13% on the layers from the bottom", "M, with 9%, 38%, 38% and 16% on the layers from the bottom"]}, "r²SCAN+rVV10_structure": {"cell_A": [[3.0972, -1.7882, 0.0], [3.0972, 1.7882, 0.0], [0.0, 0.0, 42.0]], "fractional_positions": {"S": "0.0000 0.0000 0.1679; 0.0000 0.0000 0.2772; 0.6667 0.6667 0.3530; 0.6667 0.6667 0.4622; 0.0000 0.0000 0.5378; 0.0000 0.0000 0.6470; 0.3333 0.3333 0.7228; 0.3333 0.3333 0.8321", "Ga": "0.3333 0.3333 0.1936; 0.3333 0.3333 0.2516; 0.0000 0.0000 0.3786; 0.0000 0.0000 0.4366; 0.3333 0.3333 0.5634; 0.3333 0.3333 0.6214; 0.6667 0.6667 0.7484; 0.6667 0.6667 0.8064"}}, "run_times": ["r²SCAN+rVV10 relaxation in VASP, 2 runs (4 atoms): 421 to 464 s each on 8 vCPUs (AMD EPYC).", "r²SCAN+rVV10 relaxation in VASP (16 atoms): 1,187 s on 32 vCPUs (AMD EPYC).", "r²SCAN+rVV10 relaxation in VASP (4 atoms): 190 s on 16 vCPUs (Intel Xeon).", "r²SCAN+rVV10 single point and bands in VASP (16 atoms): 764 s on 32 vCPUs (Intel Xeon).", "rev-vdW-DF2 relaxation in VASP, 2 runs (4 atoms): 139 to 238 s each on 8 vCPUs (Intel Xeon).", "rev-vdW-DF2 relaxation in VASP (16 atoms): 1,057 s on 16 vCPUs (AMD EPYC).", "rev-vdW-DF2 single point and bands in VASP (16 atoms): 361 s on 32 vCPUs (AMD EPYC).", "rev-vdW-DF2 single point and bands with spin–orbit coupling in VASP (16 atoms): 1,739 s on 32 vCPUs (AMD EPYC).", "optB86b-vdW relaxation in VASP, 2 runs (4 atoms): 146 to 241 s each on 8 vCPUs (AMD EPYC, Intel Xeon).", "optB86b-vdW relaxation in VASP (16 atoms): 910 s on 16 vCPUs (AMD EPYC).", "optB86b-vdW single point and bands in VASP (16 atoms): 355 s on 32 vCPUs (AMD EPYC).", "LDA relaxation in VASP, 2 runs (4 atoms): 76 to 93 s each on 8 vCPUs (Intel Xeon).", "LDA relaxation in VASP (16 atoms): 559 s on 16 vCPUs (Intel Xeon).", "LDA single point and bands in VASP (16 atoms): 326 s on 32 vCPUs (Intel Xeon).", "r²SCAN+rVV10 single points with spin in VASP (16 atoms): 1,696 s on 32 vCPUs (AMD EPYC).", "r²SCAN+rVV10 single points of the layers, together and alone, in VASP (16 atoms): 1,612 s on 32 vCPUs (AMD EPYC).", "HSE06-D3(BJ) single point in VASP (16 atoms): 2,739 s on 32 vCPUs (AMD EPYC)."]}